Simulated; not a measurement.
{"formula": "SrIr2Ga2B", "space_group": "P4/mmm", "property": "plasma frequency and Fermi velocity", "method": {"name": "r²SCAN", "program": "The DFT code and BoltzTraP2 26.3.1", "known_error": "In our tests on 28 metals, its plasma frequencies missed the measured ones by 13% in the median and were mostly too high, most of all in the magnets Fe and FeSn, at 1.7 and 2.6 times the measured."}, "notes": ["BoltzTraP2 interpolated the bands from 468 irreducible k-points. The sums over the Fermi surface are at 300 K, without spin–orbit coupling. The plasma frequency is Drude's, unscreened. All electrons are taken to have one mean free path λ, which isn't calculated. Correlations that make electrons heavier are left out."], "structure": {"cell": {"a": 4.16, "c": 5.85}, "sites": [["Sr", "1a", 0, 0, 0], ["Ir", "2e", 0, 0.5, 0.5], ["Ga", "2h", 0.5, 0.5, 0.2257], ["B", "1b", 0, 0, 0.5]], "relaxed_in": "r²SCAN", "starting_structure": "a calculated one from the Alexandria database"}, "values": {"plasma_frequency_eV": 3.46, "rms_fermi_velocity_1e5_m_per_s": 4.02, "resistivity_times_mean_free_path_1e-16_ohm_m2": 19.6, "lowest_plasma_frequency_eV": 3.28, "highest_plasma_frequency_eV": 3.79, "resistivity_times_mean_free_path_along_best_axis_1e-16_ohm_m2": 19.2, "resistivity_times_mean_free_path_along_worst_axis_1e-16_ohm_m2": 20.3}, "ground_state": {"method": "r²SCAN", "program": "dft", "energy_above_hull_meV_per_atom": 81, "magnetic_order": "none"}, "notes_on_the_results": {"notes": ["The plasma frequency is 3.28 eV in the ab plane and 3.79 along c, with a root mean square of 3.46. On their own k-mesh, these sums have 0.48 states per eV and atom at the Fermi level.", "The resistivity times λ is 19.2 × 10⁻¹⁶ Ω m² in the ab plane and 20.3 along c, with a harmonic mean of 19.6."]}, "run_times": {"this_property": ["r²SCAN single point with band energies, 4 runs (6 atoms, 490 k-points): from 14 s (bands at 84 k-points) to 27 s (bands at 320 k-points) on 4 vCPUs, summing to 80 s.", "r²SCAN single point with band energies (6 atoms, 490 k-points, bands at 468 k-points): 5 s on 16 vCPUs (AMD EPYC).", "BoltzTraP2, band interpolation and Boltzmann transport, 3 runs (6 atoms, 3 bands): from 5 s (189 irreducible k-points) to 6 s (468 irreducible k-points) on 4 vCPUs (Intel Xeon), summing to 17 s.", "Together these used 7.8 vCPU-minutes."]}}